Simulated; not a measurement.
{"formula": "K2Ca2(SO4)3", "space_group": "P2_13", "property": "refractive index and optical absorption", "method": {"name": "r²SCAN by independent particles, moved to HSE06's gap, without excitons, local fields, phonons or spin–orbit coupling", "program": "dft", "known_error": "In our tests on 54 crystals with direct gaps over 1.2 eV, it missed the refractive index measured below the gap by 3% on average, while Abbe numbers were about a quarter too high, and absorption near the edge was often only half the measured."}, "notes": ["The onsets share the error of HSE06's gap. In our tests on 19 crystals other than halides to which it gave over 6 eV, HSE06 missed the measured gap, mostly an edge of absorption, by 0.65 eV on average, and was usually too narrow.", "The remaining notes are on the crystal's structure and ground state.", "A real form can lie above another if it is made at high pressure or temperature. DFT can also misrank two forms, as r²SCAN puts rutile above anatase, and hcp Co above bcc.", "The gap in r²SCAN is typically 20 to 30% too narrow, by our tests."], "caution": "The crystal's structure or ground state is in some doubt; see the notes after the results.", "values": {"refractive_index_at_long_wavelengths": 1.54, "electronic_permittivity": 2.37, "refractive_index_at_589_nm": 1.55, "abbe_number": 80, "onset_of_direct_absorption_at_1_per_μm_eV": 8.31, "onset_above_band_gap_eV": 1.05, "onset_of_direct_absorption_at_10_per_μm_eV": 8.83, "direct_absorption_at_589_nm_per_μm": 0, "efficiency_of_an_ideal_solar_cell_0.5_μm_thick_by_direct_absorption_percent": 0.0}, "measured": ["Measured on K2Ca2(SO4)3 (phase not stated): refractive index 1.527 (at 589 nm, only one index listed)."], "structure": {"cell": {"a": 10.48}, "sites": [["K", "4a", 0.0515, 0.0515, 0.0515], ["K", "4a", 0.8115, 0.8115, 0.8115], ["Ca", "4a", 0.3274, 0.3274, 0.3274], ["Ca", "4a", 0.5866, 0.5866, 0.5866], ["S", "12b", 0.0069, 0.2298, 0.374], ["O", "12b", 0.0156, 0.1028, 0.3125], ["O", "12b", 0.0215, 0.0873, 0.7248], ["O", "12b", 0.0373, 0.8259, 0.219], ["O", "12b", 0.0752, 0.8668, 0.7675]], "relaxed_in": "r²SCAN", "starting_structure": "a measured one from the Crystallography Open Database"}, "ground_state": {"method": "r²SCAN", "program": "dft", "energy_above_hull_meV_per_atom": 16, "magnetic_order": "none"}, "notes_on_the_results": {"notes": ["Every transition is moved up by 1.15 eV, which makes the least direct gap 7.26 eV, as in HSE06. That is also its band gap.", "The transition across r²SCAN's least direct gap, at Γ, is forbidden or nearly so: its Kane energy 2|p|²/m is under 0.01 eV. The first transition at that point whose mean Kane energy is 1 eV or more lies 1.62 eV higher.", "Direct absorption that is under 1 per μm, but can still matter in a thick piece, begins at the least direct gap of 7.26 eV.", "Up to 14 eV, the mean ε₂, smoothed by 0.1 eV, has peaks of 1.5 at 9.4 eV and 3.7 at 11.4 eV.", "The remaining notes are on the crystal's structure and ground state.", "Another structure of this formula, one from the Materials Project in space group P2_12_12_1, lies 10 meV per atom below the crystal."]}, "run_times": {"this_property": ["HSE06 single point with band energies (76 atoms, 4 k-points, bands at 2 k-points): 40 s on 32 vCPUs (AMD EPYC).", "r²SCAN single point with independent-particle optics (76 atoms, 3×3×3 k-mesh, 551 bands, k·p interpolation between the k-points): 80 s on 16 vCPUs (AMD EPYC).", "r²SCAN single point with independent-particle optics (76 atoms, 3×3×3 k-mesh, 1 k-point for the optics, 201 empty bands): 57 s on 16 vCPUs (Intel Xeon).", "Together these used 58 vCPU-minutes."]}}